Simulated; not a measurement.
{"formula": "Mn5O8", "space_group": "C2/m", "property": "effective masses", "method": {"name": "r²SCAN+U without spin–orbit coupling or phonons, as the bare bands' conductivity masses, averaged over each edge's carriers at 300 K", "program": "The DFT code and BoltzTraP2 26.3.1", "known_error": "We have no test on magnets, whose masses depend strongly on the functional and the U."}, "notes": ["A carrier's mass is the harmonic mean over directions.", "The distance to the next band is the least at one k-point, among the states within 0.1 eV of the edge.", "A density-of-states mass is that of one band with both spins which would hold as many carriers.", "The moments are held in their order, which a real crystal may have lost at 300 K. Another order, even of nearly the same energy, can halve or double a heavy mass.", "These masses can depend strongly on the U, and with the same U two codes differed by a quarter in one of our tests. Real carriers in such a crystal may hop as small polarons, which are left out.", "Coordinates of k are in the reciprocal axes of the conventional cell.", "The remaining notes are on the crystal's structure and ground state.", "A crystal with this formula and space group has been made, but this one began from another, predicted structure, and needn't have the same arrangement of atoms.", "In our tests on oxides of divalent Mn or Ni, the gap in r²SCAN with a U was mostly too narrow, by up to 1.8 eV.", "r²SCAN+U can choose the wrong magnetic order, or give one to a crystal that really has none."], "caution": "Some of these results are doubtful; see the notes after them.", "structure": {"cell": {"a": 10.325, "b": 5.673, "c": 7.032, "beta": 131.13}, "sites": [["Mn", "2a", 0, 0, 0], ["Mn", "4h", 0, 0.2517, 0.5], ["Mn", "4i", 0.2667, 0, 0.0037], ["O", "4i", 0.0203, 0, 0.7024], ["O", "4i", 0.4942, 0, 0.3103], ["O", "8j", 0.2126, 0.2346, 0.1388]], "relaxed_in": "r²SCAN+U (U = 1.7 eV on Mn)", "starting_structure": "a calculated one from the Alexandria database"}, "values": {"electron_mass_mₑ": 2.0, "electron_masses_by_direction_mₑ": {"at 13° from the normal to the ab plane": 1.4, "along b": 1.9, "at 13° from a": 3.8}, "electron_density_of_states_mass_mₑ": 2.1, "effective_density_of_conduction_states_at_300_K_per_cm3": 7.7e+19, "conduction_bottom_at": "zone-boundary point k = (1, 0, 0)", "distance_to_the_next_conduction_band_of_its_spin_eV": 0.06, "distance_to_the_conduction_bottom_of_the_other_spin_eV": 0.65, "hole_mass_mₑ": 2.5, "hole_masses_by_direction_mₑ": {"at 11° from the normal to the bc plane": 1.5, "along b": 2.8, "at 11° from c": 6.7}, "hole_density_of_states_mass_mₑ": 2.9, "effective_density_of_valence_states_at_300_K_per_cm3": 1.3e+20, "valence_top_at": "zone-boundary point k = (0.5, 0.5, −0.5)", "distance_to_the_next_valence_band_of_its_spin_eV": 0.3, "distance_to_the_valence_top_of_the_other_spin_eV": 0.14}, "ground_state": {"method": "r²SCAN+U", "program": "dft", "energy_above_hull_meV_per_atom": 61, "magnetic_order": "ferrimagnetic"}, "notes_on_the_results": {"notes": ["The gap of these bands, 1.35 eV, is well under HSE06's, 2.34, but HSE06 can overstate the gaps of such compounds, so either may be the nearer.", "The remaining notes are on the crystal's structure and ground state.", "Another structure of this formula, a measured one (COD 1514100) in space group C2/m too but with its atoms arranged differently, lies 61 meV per atom below the crystal."]}, "run_times": {"this_property": ["r²SCAN+U single point with band energies, 5 runs (13 atoms, 256 k-points, spin-polarised): from 17 s (bands at 106 k-points) to 35 s (bands at 320 k-points) on 16 vCPUs (AMD EPYC), summing to 2.1 min.", "BoltzTraP2, band interpolation and Boltzmann transport (13 atoms, 8 bands, 635 irreducible k-points): 10 s on 4 vCPUs (Intel Xeon).", "Together these used 34 vCPU-minutes."]}}